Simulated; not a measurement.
{"formula": "Ti3TeI4Br3", "space_group": "P3m1", "property": "magnetic ground state among collinear orders", "method": {"name": "r²SCAN+U+rVV10 (U = 1.4 eV on Ti)", "program": "dft", "known_error": "On oxides and halides with a U in our tests, it told rightly whether a magnet has a net moment or is an antiferromagnet in 158 of 184, missed measured ordered moments by 0.3 μB on average, and gave an order to 10 of 11 that really have none. Its competing phases and elements may have used any of our builds. Put on one zero, their energies agreed within 0.13 meV per atom in nine of ten, but about one magnetic run in fifty ended in another state."}, "notes": ["The moments are spins alone, and a site's is that within a sphere whose radius is about 0.4 of its atom's shortest bond.", "A label such as I2 counts that element's sites, in the structure's order.", "The values with spin–orbit coupling rest on a further run, with no atom moved and the spins started along c. All the others leave it out.", "In our tests on five chlorides and bromides, the gap in r²SCAN with a U was up to 1.5 eV too narrow.", "A U can give moments to a compound with one d electron that really has none, as it does the metal SrVO₃, and VO₂, whose ions really pair."], "caution": "Some of these results are doubtful; see the notes after them.", "values": {"magnetic_order": "antiferromagnetic", "kind_of_order_is_decided_in_this_method": true, "net_moment_μB_per_formula_unit": 0.0, "site_moments_μB": {"Ti": [0.9, -0.9], "I2": [0.03, -0.03, 0.0]}, "with_spin_orbit": {"sizes_of_spin_moments_μB": {"Ti": 0.9}}, "without_it_on_the_same_k_points": {"sizes_of_spin_moments_μB": {"Ti": 0.9}}, "list_of_orders": [{"order": "the ground state's order (spins opposed in 2/3 of the Ti–Ti pairs at 3.89 Å, 2/3 at 4.00 Å and all at 6.57 Å)", "energy_meV_per_magnetic_atom": -5.1}, {"order": "spins opposed in 2/3 of the Ti–Ti pairs at 3.89 Å, 2/3 at 4.00 Å and none at 6.57 Å", "energy_meV_per_magnetic_atom": -4.2}, {"order": "parallel spins", "energy_meV_per_magnetic_atom": 0}, {"order": "spins opposed in none of the Ti–Ti pairs at 3.89 Å, none at 4.00 Å and all at 6.57 Å", "energy_meV_per_magnetic_atom": 1.5}]}, "structure": {"cell": {"a": 7.917, "c": 6.543}, "sites": [["Ti", "3d", 0.1662, 0.8338, 0], ["Te", "1a", 0, 0, 0.2413], ["I", "1b", "1/3", "2/3", 0.7234], ["I", "3d", 0.8337, 0.1663, 0.7466], ["Br", "3d", 0.4887, 0.5113, 0.2126]], "relaxed_in": "r²SCAN+U+rVV10 (U = 1.4 eV on Ti)", "starting_structure": "a calculated one, made by putting other elements into a structure from the Materials Project or the Crystallography Open Database and relaxing it with the learned potential PET-OMat"}, "ground_state": {"method": "r²SCAN+U+rVV10", "program": "dft", "energy_above_hull_meV_per_atom": 26}, "notes_on_the_results": {"notes": ["By their coarse meshes of k-points, the list's energies can be several meV off.", "Spins are opposed in 2/3 of the Ti–Ti pairs at 3.95 Å and in 2/3 at 3.97 Å.", "This is the lowest state found from 14 collinear starts. The list's distances and energies, per Ti, are from rougher runs with fewer k-points, on the structure relaxed from parallel spins. With the two compared states relaxed and with the full k-points, this state lies 12.2 meV per Ti below parallel spins. The list leaves out further states, from +1.6 up.", "The electrons with a U may settle in several states, and this is the lowest that a search found in this cell."]}}